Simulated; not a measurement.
{"formula": "GeS", "space_group": "P4_2/mnm", "property": "orbital make-up of the electronic states", "method": {"name": "r²SCAN, with Löwdin's projections of the states", "program": "our DFT code", "known_error": "In our tests on 61 crystals, our DFT code and VASP agreed within 0.05 eV on a centre and 1 point on a share nine times in ten, but another choice of orbitals often changes a share by 10 to 60% of itself, and typically moves a centre by 0.1 eV, or by 0.3 for an early metal's d and 0.7 for a metal's p."}, "notes": ["Our DFT code projects the states on free atoms' orbitals, made orthogonal by Löwdin's method, and our own script averages over energy, so counts and shares are approximate.", "A shell's centre is the mean energy of the middle 80% of its filled states, over all its element's atoms, and its marks are the means around their 10% and 90% points. Its count includes its share of the bonds, so a formally empty shell has one too.", "Energies are from the valence-band top, and states are counted down to −17 eV. A shell may have gaps between its marks, so its centre is a mean and needn't be a level. Weight in a distant band can pull a mark far out, and the centre too.", "The shares of the highest filled and the lowest empty state are means over any states that are degenerate with them. Those within 0.3 eV can differ, since a flatter band nearby can outweigh that state.", "The rest of the states lies in shells that aren't named, such as most elements' outer s, or in no orbital, as between the atoms."], "caution": "The crystal's structure or ground state is in some doubt; see the notes after the results.", "values": {"filled_shells": {"Ge 4s": {"electrons_per_atom": 1.9, "centre_eV": -7.51, "lower_mark_eV": -11.8, "upper_mark_eV": -1.7}, "Ge 4p": {"electrons_per_atom": 1.8, "centre_eV": null, "lower_mark_eV": null, "upper_mark_eV": -2.0}, "S 3p": {"electrons_per_atom": 4.5, "centre_eV": -4.31, "lower_mark_eV": -8.2, "upper_mark_eV": -1.8}}, "shares_within_0.3_eV_of_the_valence_band_top_percent": {"S 3p": 52, "Ge 4s": 33, "Ge 4p": 11, "the rest": 4}, "shares_within_0.3_eV_of_the_conduction_band_bottom_percent": {"Ge 4p": 72, "S 3p": 4, "Ge 4s": 2, "the rest": 23}, "shares_of_the_highest_filled_state_percent": {"S 3p": 59, "Ge 4s": 38, "the rest": 2}, "shares_of_the_lowest_empty_state_percent": {"Ge 4p": 72, "the rest": 28}}, "structure": {"cell": {"a": 5.537, "c": 5.445}, "sites": [["Ge", "4f", 0.2204, 0.2204, 0], ["S", "4g", 0.2288, 0.7712, 0]], "relaxed_in": "r²SCAN", "starting_structure": "a calculated one from the Alexandria database"}, "ground_state": {"method": "r²SCAN", "program": "our DFT code", "energy_above_hull_meV_per_atom": 146, "magnetic_order": "none"}, "notes_on_the_results": {"notes": ["Part of Ge 4p lies far down, among the s bands, which pull its lower mark down to −14.3 eV, and can pull its centre too, which comes out at −5.53 eV, so neither is given as a value.", "The remaining notes are on the crystal's structure and ground state.", "Another structure of this formula, a measured one (COD 2107064) in space group Pnma, whose strongest bonds, judged by their lengths, form layers, lies 101 meV per atom below the crystal.", "In r²SCAN, a gap as narrow as this crystal's is often half the real one, or less."]}, "run_times": {"this_property": ["Our DFT code, r²SCAN single point with density of states (8 atoms, 6×6×6 k-mesh, 10×10×10 k-mesh for the density of states): 8 s on 16 vCPUs (AMD EPYC)."]}}